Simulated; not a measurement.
{"formula": "Cd4TeSe3", "space_group": "R3m", "property": "surface energy and band edges", "of": {"face": "(1 0 -1 16)", "terminations": ["Cd4TeSe3, with Cd4TeSe3 at 2.19 Å beneath it as cut", "Cd4TeSe3, with Cd4TeSe3 at 2.19 Å beneath it as cut"]}, "method": {"name": "r²SCAN+rVV10 on a slab, with HSE06 for the band edges that are marked so", "program": "dft", "known_error": "In our tests on ten faces, ionisation energies were on average 0.4 eV off in HSE06 and 0.8 in r²SCAN, and up to 1.1 and 1.7 too low (MgO), and seven faces' affinities 0.3 and 0.4 eV off on average, and up to 0.9 and 1.2; the surface energy is untested."}, "notes": ["The cut breaks 5.5 Cd–Se (2.63 to 2.67 Å) and 1.8 Cd–Te (2.77 to 2.82 Å) bonds per nm², for the two new faces together.", "The slab's two sides end in the same planes, but their atoms may lie differently, so its energy and stress are their means, and any pair of numbers has one for each.", "The slab is bare and stoichiometric. A learned potential (PET-OMat) chose its cut and starting positions, from which r²SCAN+rVV10 relaxed it, with its middle held. A reconstruction may have been missed.", "The remaining notes are on the crystal's structure and ground state.", "The ground state's two gaps alone don't show whether spin–orbit coupling has inverted the bands.", "With spin–orbit coupling a gap in r²SCAN+rVV10 is usually too narrow, unless the bands are inverted, so it needn't be nearer the real one than the gap without."], "caution": "Some of these results are doubtful; see the notes after them.", "values": {"mean_surface_energy_J_per_m2": 0.43, "ionisation_energy_eV": [5.38, 5.4], "electron_affinity_eV": [4.91, 4.93], "ionisation_energy_hse06_eV": [5.61, 5.63], "electron_affinity_hse06_eV": [4.69, 4.71], "mean_tensile_surface_stress_averaged_over_directions_N_per_m": 0.3, "outer_atoms_move_out_from_slab_middle_A": [{"Cd": -0.54, "Se": 0.11, "Te": 0.42}, {"Cd": {"least": -0.71, "greatest": -0.37}, "Se": {"least": 0.06, "greatest": 0.22}, "Te": 0.33}]}, "structure": {"cell": {"a": 4.388, "c": 42.991}, "sites": [["Cd", "3a", 0, 0, 0], ["Cd", "3a", 0, 0, 0.2419], ["Cd", "3a", 0, 0, 0.4943], ["Cd", "3a", 0, 0, 0.747], ["Te", "3a", 0, 0, 0.3074], ["Se", "3a", 0, 0, 0.0612], ["Se", "3a", 0, 0, 0.5559], ["Se", "3a", 0, 0, 0.8085]], "relaxed_in": "r²SCAN+rVV10", "starting_structure": "a calculated one from the Alexandria database", "slab": {"atoms": 64, "thickness_A": 17.6, "surface_cell": {"a": 4.39, "b": 24.82, "gamma": 90.0}}}, "ground_state": {"method": "r²SCAN+rVV10", "program": "dft", "energy_above_hull_meV_per_atom": 14, "magnetic_order": "none"}, "notes_on_the_results": {"notes": ["The values leave out spin–orbit coupling, which takes the crystal's gap from 0.48 to 0.22 eV, and can move both band edges. If it inverts the bands, the real face may have states that cross the gap.", "The remaining notes are on the crystal's structure and ground state.", "Another structure of this formula, one from the Materials Project in space group Pmm2, lies 6 meV per atom below the crystal.", "In r²SCAN+rVV10, a gap as narrow as this crystal's is often half the real one, or less."]}, "run_times": {"this_property": ["The learned potential PET-OMat, first guess at the structure, which DFT may not use (8 atoms): 12 s on 4 vCPUs (Intel Xeon).", "The learned potential PET-OMat, screening and relaxations of candidate slabs, 4 runs (at most 128 atoms): from 43 s (1 face) to 3.4 min (13 faces) on 16 vCPUs (AMD EPYC), summing to 7.0 min.", "r²SCAN+rVV10 relaxation in a fixed cell, 4 runs (6 k-points, cell with vacuum): from 57 s (40 atoms, 4 steps) to 2.1 min (64 atoms, 4 steps) on 16 vCPUs (AMD EPYC), summing to 6.2 min.", "r²SCAN+rVV10 single point, 20 runs: from 18 s (8 atoms, 224 k-points) to 15 min (64 atoms, 32 k-points, cell with vacuum) on 16 vCPUs, summing to 58 min.", "r²SCAN+rVV10 single point, 3 runs: from 31 s (8 atoms, 128 k-points) to 81 s (16 atoms, 63 k-points) on 4 vCPUs (AMD EPYC), summing to 2.5 min.", "r²SCAN+rVV10 single point with band energies, 2 runs (64 atoms, cell with vacuum): 4.6 min (8 k-points, bands at 17 k-points) and 4.8 min (14 k-points, bands at 15 k-points) on 16 vCPUs (AMD EPYC).", "r²SCAN+rVV10 single point with band energies (8 atoms, 100 k-points, bands at 1 k-point): 12 s on 4 vCPUs (AMD EPYC).", "HSE06 single point (8 atoms, 100 k-points): 27 s on 16 vCPUs (AMD EPYC).", "HSE06 single point (40 atoms, 6 k-points, cell with vacuum): 29 min on 32 vCPUs (AMD EPYC).", "HSE06 single point (40 atoms, 4 k-points, cell with vacuum): 51 min on 16 vCPUs (AMD EPYC).", "Together these used 51 vCPU-hours.", "These runs were for 6 cuts of its faces together."]}}